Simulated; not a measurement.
{"formula": "La2Ir3Pd2B4", "space_group": "Fmmm", "property": "plasma frequency and Fermi velocity", "method": {"name": "r²SCAN", "program": "The DFT code and BoltzTraP2 26.3.1", "known_error": "In our tests on 28 metals, its plasma frequencies missed the measured ones by 13% in the median and were mostly too high, most of all in the magnets Fe and FeSn, at 1.7 and 2.6 times the measured."}, "notes": ["BoltzTraP2 interpolated the bands from 636 irreducible k-points. The sums over the Fermi surface are at 300 K, without spin–orbit coupling. The plasma frequency is Drude's, unscreened. All electrons are taken to have one mean free path λ, which isn't calculated. Correlations that make electrons heavier are left out."], "values": {"plasma_frequency_eV": 3.08, "rms_fermi_velocity_1e5_m_per_s": 3.66, "resistivity_times_mean_free_path_1e-16_ohm_m2": 20.6, "lowest_plasma_frequency_eV": 2.5, "highest_plasma_frequency_eV": 3.49, "resistivity_times_mean_free_path_along_best_axis_1e-16_ohm_m2": 16.3, "resistivity_times_mean_free_path_along_worst_axis_1e-16_ohm_m2": 31.1}, "structure": {"cell": {"a": 5.462, "b": 10.527, "c": 11.259}, "sites": [["La", "8i", 0, 0, 0.3531], ["Ir", "4a", 0, 0, 0], ["Ir", "8f", 0.25, 0.25, 0.25], ["Pd", "8e", 0.25, 0.25, 0], ["B", "16m", 0, 0.1541, 0.1362]], "relaxed_in": "r²SCAN", "starting_structure": "a calculated one from the Open Quantum Materials Database"}, "ground_state": {"method": "r²SCAN", "program": "dft", "energy_above_hull_meV_per_atom": 99, "magnetic_order": "none"}, "notes_on_the_results": {"notes": ["The plasma frequency is 3.49 eV along b, 3.18 along a and 2.50 along c, with a root mean square of 3.08. On their own k-mesh, these sums have 0.40 states per eV and atom at the Fermi level.", "The resistivity times λ is 16.3 × 10⁻¹⁶ Ω m² along b, 19.3 along a and 31.1 along c, with a harmonic mean of 20.6."]}, "run_times": {"this_property": ["r²SCAN single point with band energies, 5 runs (11 atoms, 7×7×7 k-mesh): from 5 s (bands at 99 k-points) to 41 s (bands at 636 k-points) on 16 vCPUs, summing to 97 s.", "BoltzTraP2, band interpolation and Boltzmann transport, 3 runs (11 atoms, 6 bands): from 4 s (99 irreducible k-points) to 6 s (636 irreducible k-points) on 4 vCPUs (AMD EPYC), summing to 15 s.", "Together these used 27 vCPU-minutes."]}}